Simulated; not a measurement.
{"step": "CN* → C* + N*", "covered_by": "AlCl*, 6 in the cell, or 6.6 a nm²", "face": "CoAl(110)", "about": "Part of a network of reactions for the thermal atomic layer deposition of CoAl on itself. The slab was cut from the crystal at rev-vdW-DF2's lattice (a = 2.839 Å), and is 6.2 Å thick, with its lowest 50% of atoms held and Al and Co outermost. It's the face that NiAl and RhAl have lowest in rev-vdW-DF2, and its surface energy is 5% above that of CoAl's own lowest, (210), at the middle of the film's range of chemical potentials. In rev-vdW-DF2's tests of this slab with Cl, CO and an adatom, a finer k-mesh than the energies' moved an energy of adsorption by up to 0.02 eV (0.8%), a wider cell (where the site was the same) by 0.006 eV (0.3%), and more held layers by 0.04 eV (1.9%), where the percentages are of those energies' mean size. The clean slab has no moment in rev-vdW-DF2, but r²SCAN+rVV10 has a magnetic state that is 41 meV an atom lower, which isn't used.", "method": "Plane-wave PAW DFT in our DFT code. rev-vdW-DF2 made the structures and vibrations, from starts that learned potentials proposed, and r²SCAN+rVV10, optB88-vdW and RPBE are single points on those structures. optB88-vdW is close kin to rev-vdW-DF2, so their agreement shows little. RPBE has no dispersion, so it binds large fragments too weakly, to the slab and to each other. A star marks what is adsorbed. Energies are electronic, with no zero-point energy unless they say so. PET-MAD ran with D3 dispersion. The slab is Al32Co32, with its lowest 32 atoms held, in a cell of 0.91 nm² by 22.5 Å, with a dipole correction. Its k-mesh is 2×2 shifted for structures and 3×3 shifted for energies, which are extrapolated from a Gaussian smearing of 0.2 eV. Each energy had a search for lower electronic states. rev-vdW-DF2's also tested for a magnet, and the other methods have spin only where it found one. In a bond or a structure the slab's atoms are marked (s) and the layer's (l), and z is from the slab's highest atom under the layer alone. Atoms count as bonded within 1.22 times the sum of their covalent radii plus 0.1 Å, and hollows of different stacking aren't told apart. Wavenumbers are with the slab held still, so by the reduced mass the stretch of a bond to one of its atoms is too low, by up to about half where that atom is much the lighter. The layer is held still too, so the stretch of a heavy atom's bond to one of its light atoms can be several times too low. The layer's copies are spectators, and whatever the equation names is added to them. Every structure has that same count, which stay whole on the slab but are arranged anew, and its energy is taken against the layer alone, as its own search arranged it, which needn't be the lowest way. What is added can squeeze the spectators into the rest of a small cell, which can cost more than on a wide face at this coverage. Only a metal atom that is added, bare or in a complex, may bond to spectators, and not if one of its ligands is their like. Any other bond to one counts as another species, and so as another step. Whether such a layer would form, or last at a process's temperature, isn't tested here. Each reactant and product is at its lowest found, in a cell of its own with the whole layer.", "the_layer_alone_in_rev-vdW-DF2": {"copies_by_their_bonds": {"Al to 2 Al and 2 Co": 6}, "contacts_of_bonding_length_between_copies": {"Al–Cl": 6, "Al–Al": 4}}, "search": "The learned potential PET-MAD began 36 scans and 80 guesses with the bonds half made, tried tops in 64 further arrangements of the spectators, and refined the lowest.", "known_errors": ["Against 15 barriers of small molecules on Ru, Rh, Ir and NiAl, derived from measurements (three are those of functionals that match molecular beams, one of them RPBE), the mean absolute error was 0.41 eV (46% of the mean size) in rev-vdW-DF2, 0.50 (55%) in r²SCAN+rVV10, 0.35 (39%) in optB88-vdW and 0.16 (18%) in RPBE. On average rev-vdW-DF2 put the 7 from the gas 0.56 eV (77%) too low, the 5 splittings on the surface 0.29 eV (31%) too low and the 3 recombinations 0.28 eV (22%) too high. In rev-vdW-DF2, 29 differences between them of over 0.2 eV (0.87 on average) were 58% off, and 86% had the right sign. So rev-vdW-DF2 missed our pass mark (0.2 eV and 25%, with differences under 50% off and 85% right in sign). RPBE met it. Trends between faces are barely tested. No measured case had a halogen, a precursor or a large ligand, or was on Mo or a silicide.", "That check is of clean faces. Among spectators only two values were checked, water's binding among O on Ru and CO's barrier to burning among O on Rh (with 0.44 of a layer, against the measured 0.5), and the mean absolute error was 0.18 eV (20% of the mean size) in rev-vdW-DF2, 0.33 (37%) in r²SCAN+rVV10, 0.18 (21%) in optB88-vdW and 0.27 (30%) in RPBE. These are too few for a pass.", "A lower arrangement may exist. A fragment that is no step's reactant has seldom had such a start.", "Of 161 random states and tops on covered faces, a search twice as long from another seed found one lower by over 0.1 eV for 29 (18%), by 1.12 eV at most, and only a higher one for 25. It found one for 1 of the 2 that had none.", "In 14 random cases with no spin in the narrower cells, VASP's r²SCAN+rVV10 gave the saddles' heights over their two ends within 0.008 eV of this program's on average (1.0% of their mean size), and 0.04 eV at worst."], "outcome": "Its barrier is unknown, which doesn't show that the step is slow. The search with the potential found no path from these reactants to these products. That may mean that the layer leaves it no room or reacts with it, or only that the search failed.", "reaction_energy_eV": {"covered": {"rev-vdW-DF2": 0.38, "r²SCAN+rVV10": 0.33, "optB88-vdW": 0.46, "RPBE": 0.78, "range": "0.45 eV, 92% of their mean size (0.13 eV without RPBE)", "signs": "agree"}, "clean": {"rev-vdW-DF2": -0.11, "r²SCAN+rVV10": -0.22, "optB88-vdW": -0.06, "RPBE": 0.34}}, "doubts": ["Some of these results are doubtful; see the notes after them."], "notes_on_the_results": {"doubts": ["In rev-vdW-DF2 1 of 5 starts of CN* didn't stay as they were. The lowest of those bonded to a spectator, or changed or pushed off one, 0.45 eV below the given state, which may be short-lived."]}, "run_times": ["a search for a fragment's layers with the learned potential PET-MAD (84 atoms): 1,362 s on 16 vCPUs (AMD EPYC).", "anneals by molecular dynamics, and relaxations with a learned potential, and not DFT (76 atoms): 79 s on one shared H100.", "relaxations with a learned potential, and not DFT (76 atoms): 1 s on one shared H100.", "rev-vdW-DF2 relaxation of a slab in our DFT code, 4 runs (76 atoms): 34 to 46 s each on 16 vCPUs (AMD EPYC).", "rev-vdW-DF2 single point on a slab in our DFT code, with a search for lower electronic states (76 atoms): 396 s on 16 vCPUs (AMD EPYC).", "a search for a fragment's poses with the learned potential PET-MAD (66 atoms): 172 s on 16 vCPUs (AMD EPYC).", "a search for a step's saddles with the learned potential PET-MAD, 2 runs (66 to 78 atoms): 376 to 929 s each on 16 vCPUs (AMD EPYC).", "a search for a fragment's poses among spectators with the learned potential PET-MAD (78 atoms): 374 s on 16 vCPUs (AMD EPYC)."]}